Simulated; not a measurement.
{"formula": "Ti8GeSi7", "space_group": "P-1", "property": "core-level shift in X-ray photoemission", "of": {"line": "Ge 3d", "reference": "germanium, in space group 227"}, "method": {"name": "r²SCAN without spin–orbit coupling, with a core electron lifted to the Fermi level on one atom in a supercell of 32 atoms, and the valence electrons relaxed (ΔSCF). Our own script subtracts the reference crystal's result", "program": "VASP 6.6.1, with our DFT code and pydefect 0.10.1 for a charged supercell's images", "known_error": "In our tests on 43 lines of metals it missed the measured shifts by 0.3 eV on average, and Pd's and Pt's in intermetallics were about 0.6 too high."}, "notes": ["The reference is counted from its valence band's top, so the shift is higher than it would be from its Fermi level, by up to its gap. The reference's hole is corrected for its periodic images, and that is subtracted with it.", "A positive shift is a higher binding energy than the reference's. The initial-state part is from the level's depth in the ground state, and the screening part is positive where the hole is screened less well than in the reference. Satellites, vibrations and surfaces are left out.", "The level's depth is from the crystal's own cell, and the screening part from two runs of the supercell with the same settings, with the hole and without. There the hole's atom is a species of its own, and the others may have softer PAW files.", "The reference was calculated at its measured structure."], "structure": {"cell": {"a": 8.227, "b": 8.233, "c": 8.837, "alpha": 110.16, "beta": 110.12, "gamma": 105.11}, "sites": [["Ti", "2i", 0.0361, 0.2114, 0.3754], ["Ti", "2i", 0.0871, 0.405, 0.1279], ["Ti", "2i", 0.1625, 0.8411, 0.3771], ["Ti", "2i", 0.2143, 0.0393, 0.1246], ["Ti", "2i", 0.2862, 0.4585, 0.872], ["Ti", "2i", 0.3359, 0.6592, 0.6243], ["Ti", "2i", 0.4129, 0.0894, 0.8751], ["Ti", "2i", 0.4608, 0.2888, 0.6227], ["Ge", "2i", 0.2594, 0.7118, 0.1248], ["Si", "2i", 0.0121, 0.4679, 0.625], ["Si", "2i", 0.0934, 0.1368, 0.8748], ["Si", "2i", 0.1565, 0.112, 0.625], ["Si", "2i", 0.2382, 0.7831, 0.8725], ["Si", "2i", 0.344, 0.3869, 0.3751], ["Si", "2i", 0.4068, 0.3622, 0.1249], ["Si", "2i", 0.49, 0.0353, 0.3773]], "relaxed_in": "r²SCAN", "starting_structure": "an ordered model of a disordered alloy, made by putting other elements into a structure from the Materials Project or the Crystallography Open Database and relaxing it with the learned potential PET-OMat"}, "values": {"binding_energy_from_the_fermi_level_eV": 28.7, "binding_energy_shift_eV": -0.66, "initial_state_part_eV": -0.43, "screening_part_eV": -0.23, "counted_from": "the Fermi level", "reference_counted_from": "the valence band's top"}, "ground_state": {"method": "r²SCAN", "program": "our DFT code", "energy_above_hull_meV_per_atom": 8, "magnetic_order": "none"}, "run_times": {"this_property": ["Our DFT code, r²SCAN DFPT permittivity and Born charges with their ground state (2 atoms, 9×9×9 k-mesh, further k-points of its own for the field's response): 6 s on 4 vCPUs (AMD EPYC).", "pydefect, image-charge correction: 3 s on 4 vCPUs (AMD EPYC).", "Its runs, timed or not, include those on its reference."]}}